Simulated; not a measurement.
{"formula": "Zr3TiN4", "space_group": "Pm-3m", "property": "electric field gradients and quadrupole couplings", "method": {"name": "r²SCAN", "program": "dft", "known_error": "In our tests on 74 crystals, none a known magnet or with a U, 83 quadrupole couplings lay typically 10% from the measured ones, but small ones can be far off, and in four salts with nearly degenerate d orbitals Fe's Mössbauer splittings were mostly 1.6 to 3 times too large."}, "notes": ["The gradients are for atoms at rest. Vzz is the tensor's principal value of largest size. A coupling is the size of eQVzz/h, for the isotope's tabulated quadrupole moment Q (Stone, IAEA, INDC(NDS)-0833, 2021). A site's number counts its element's sites in the structure's order.", "The gradients are those of the magnetic state, whose order, uneven filling of the orbitals or slight distortion can give a site a gradient or an asymmetry that the structure's symmetry forbids. Where it makes a site's atoms differ, the largest is given. An NQR line leaves out the hyperfine field of that order, which would split it."], "caution": "Some of these results are doubtful; see the notes after them.", "structure": {"cell": {"a": 4.517}, "sites": [["Zr", "3c", 0, 0.5, 0.5], ["Ti", "1a", 0, 0, 0], ["N", "1b", 0.5, 0.5, 0.5], ["N", "3d", 0.5, 0, 0]], "relaxed_in": "r²SCAN", "starting_structure": "an ordered model of a disordered alloy, made by putting other elements into a structure from the Materials Project or the Crystallography Open Database and relaxing it with the learned potential PET-OMat"}, "values": {"sites": {"Zr": {"Vzz_1e21_V_per_m2": 0.03}, "Ti": {"Vzz_1e21_V_per_m2": null}, "N1": {"Vzz_1e21_V_per_m2": -0.02}, "N2": {"Vzz_1e21_V_per_m2": 1.74, "asymmetry": 0.0, "Vzz_axis": "along ⟨100⟩ (towards a neighbouring Ti)", "isotope": "14N", "quadrupole_coupling_size_MHz": 0.858, "highest_NQR_line_MHz": 0.644}}}, "ground_state": {"method": "r²SCAN", "program": "dft", "energy_above_hull_meV_per_atom": 63, "magnetic_order": "antiferromagnetic", "kind_of_order_is_decided_in_this_method": false}, "notes_on_the_results": {"notes": ["In 10²¹ V/m², Vzz comes out as +0.18 (asymmetry 0.00) at Ti. That isn't given as a value, since it changes much with the k-points.", "At N1, a coarser mesh of k-points changes the gradient by 98%.", "By Löwdin's projections, N1's p orbital along the axis of Vzz holds 1.42 electrons, and the two across it 1.42 each on average; N2's p orbital along the axis of Vzz holds 1.41 electrons, and the two across it 1.44 each on average. These counts move charge from anions to cations, so they compare only between sites with like neighbours, and to about 0.03 electron. In our tests an imbalance of under 0.2 electron followed the gradient poorly.", "The structure's symmetry would allow no gradient at N1, but the magnetic order, or a distortion too slight to be shown, breaks that symmetry.", "At Zr, a coarser mesh of k-points may change the gradient by up to a quarter, or by 0.04 × 10²¹ V/m² where it is small.", "At Zr the asymmetry comes out as 0.00, and 91Zr's coupling and highest NQR line as 0.127 and 0.038 MHz. Only Vzz is given as a value, and it shows only that the gradient is near zero, since in a metal so small a one may be mostly the k-mesh's noise.", "At N1 the asymmetry comes out as 0.00, with Vzz along ⟨100⟩ (towards a neighbouring Zr), and 14N's coupling and highest NQR line as 0.011 and 0.008 MHz. Only Vzz is given as a value, and it shows only that the gradient is near zero, since in a metal so small a one may be mostly the k-mesh's noise.", "The remaining notes are on the crystal's structure and ground state.", "The magnetic order is undecided, since the lowest states are too close to rank with confidence. Only some starts reach its moments, and DFT often gives such a metal moments that the real one lacks, so this one's may not be real."]}, "run_times": {"this_property": ["r²SCAN single point with electric field gradients, 2 runs (16 atoms, spin-polarised): 22 s (448 k-points) and 29 s (980 k-points) on 16 vCPUs (AMD EPYC).", "r²SCAN single point (16 atoms, 512 k-points, spin-polarised): 24 s on 16 vCPUs (AMD EPYC).", "Together these used 20 vCPU-minutes."]}}